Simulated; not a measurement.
{"step": "SiHCl3* → SiHCl2* + Cl*", "covered_by": "Cl*, 12 in the cell, or 7.6 a nm²", "face": "IrSi(011)", "about": "Part of a network of reactions for the thermal atomic layer deposition of IrSi on itself. The slab was cut from the crystal at rev-vdW-DF2's lattice (a = 5.556, b = 3.295, c = 6.265 Å), and is 7.4 Å thick, with its lowest 50% of atoms held and Si outermost. In rev-vdW-DF2 it had the lowest surface energy, by only 1 to 3%, of 38 endings of 9 low-index faces that aren't polar, each in its smallest cell, at chemical potentials midway between those of the film's equilibria with its two neighbouring solids. In rev-vdW-DF2's tests of this slab with Cl, CO and an adatom, a finer k-mesh than the energies' moved an energy of adsorption by up to 0.03 eV (1.6%), and more held layers by 0.07 eV (4.1%), where the percentages are of those energies' mean size.", "method": "Plane-wave PAW DFT in our DFT code. rev-vdW-DF2 made the structures and vibrations, from starts that learned potentials proposed, and r²SCAN+rVV10, optB88-vdW and RPBE are single points on those structures. optB88-vdW is close kin to rev-vdW-DF2, so their agreement shows little. RPBE has no dispersion, so it binds large fragments too weakly, to the slab and to each other. A star marks what is adsorbed. Energies are electronic, with no zero-point energy unless they say so. PET-MAD ran with D3 dispersion. The slab is Ir48Si48, with its lowest 48 atoms held, in a cell of 1.57 nm² by 25 Å, with a dipole correction. Its k-mesh is 2×2 shifted for structures and 2×2 shifted for energies, which are extrapolated from a Gaussian smearing of 0.2 eV. Each energy had a search for lower electronic states. rev-vdW-DF2's also tested for a magnet, and the other methods have spin only where it found one. In a bond or a structure the slab's atoms are marked (s) and the layer's (l), and z is from the slab's highest atom under the layer alone. Atoms count as bonded within 1.22 times the sum of their covalent radii plus 0.1 Å, and hollows of different stacking aren't told apart. Wavenumbers are with the slab held still, so by the reduced mass the stretch of a bond to one of its atoms is too low, by up to about half where that atom is much the lighter. The layer is held still too, so the stretch of a heavy atom's bond to one of its light atoms can be several times too low. The layer's copies are spectators, and whatever the equation names is added to them. Every structure has that same count, which stay whole on the slab but are arranged anew, and its energy is taken against the layer alone, as its own search arranged it, which needn't be the lowest way. What is added can squeeze the spectators into the rest of a small cell, which can cost more than on a wide face at this coverage. Only a metal atom that is added, bare or in a complex, may bond to spectators, and not if one of its ligands is their like. Any other bond to one counts as another species, and so as another step. Whether such a layer would form, or last at a process's temperature, isn't tested here. Each reactant and product is at its lowest found, in a cell of its own with the whole layer. But SiHCl3* was sought by landing the free molecule, so a lower form may lie behind a barrier. A path may pass through such a form, and the values still count from the given one.", "the_layer_alone_in_rev-vdW-DF2": {"copies_by_their_bonds": {"Cl to 1 Si": 8, "Cl to 2 Ir": 4}}, "search": "The learned potential PET-MAD began 36 scans and 80 guesses with the bonds half made, tried tops in 32 further arrangements of the spectators, and refined the lowest. DFT tried 1 of its lowest paths, and a lower one may exist. Moves between sites, of the spectators too, are taken to be faster than the step.", "known_errors": ["Against 15 barriers of small molecules on Ru, Rh, Ir and NiAl, derived from measurements (three are those of functionals that match molecular beams, one of them RPBE), the mean absolute error was 0.41 eV (46% of the mean size) in rev-vdW-DF2, 0.50 (55%) in r²SCAN+rVV10, 0.35 (39%) in optB88-vdW and 0.16 (18%) in RPBE. On average rev-vdW-DF2 put the 7 from the gas 0.56 eV (77%) too low, the 5 splittings on the surface 0.29 eV (31%) too low and the 3 recombinations 0.28 eV (22%) too high. In rev-vdW-DF2, 29 differences between them of over 0.2 eV (0.87 on average) were 58% off, and 86% had the right sign. So rev-vdW-DF2 missed our pass mark (0.2 eV and 25%, with differences under 50% off and 85% right in sign). RPBE met it. Trends between faces are barely tested. No measured case had a halogen, a precursor or a large ligand, or was on Mo or a silicide.", "That check is of clean faces. Among spectators only two values were checked, water's binding among O on Ru and CO's barrier to burning among O on Rh (with 0.44 of a layer, against the measured 0.5), and the mean absolute error was 0.18 eV (20% of the mean size) in rev-vdW-DF2, 0.33 (37%) in r²SCAN+rVV10, 0.18 (21%) in optB88-vdW and 0.27 (30%) in RPBE. These are too few for a pass.", "A lower arrangement may exist. A fragment that is no step's reactant has seldom had such a start.", "Of 161 random states and tops on covered faces, a search twice as long from another seed found one lower by over 0.1 eV for 29 (18%), by 1.12 eV at most, and only a higher one for 25. It found one for 1 of the 2 that had none.", "In 14 random cases with no spin in the narrower cells, VASP's r²SCAN+rVV10 gave the saddles' heights over their two ends within 0.008 eV of this program's on average (1.0% of their mean size), and 0.04 eV at worst."], "outcome": "The top is a saddle that was converged on DFT's forces, with a negative curvature along its mode. DFT relaxations from its two sides gave the structures before and after it. Those could stop at 0.05 eV/Å, so either may be a shelf and no true minimum.", "top_above_the_reactants_eV": {"covered": {"rev-vdW-DF2": 1.72, "r²SCAN+rVV10": 1.73, "optB88-vdW": 1.95, "RPBE": 3.31, "range": "1.59 eV, 73% of their mean size (0.23 eV without RPBE)"}}, "top_above_the_free_molecule_eV": {"covered": {"rev-vdW-DF2": 1.4, "r²SCAN+rVV10": 1.41, "optB88-vdW": 1.49, "RPBE": 3.5, "range": "2.10 eV, 108% of their mean size (0.09 eV without RPBE)", "signs": "agree"}}, "rates": {"about": "By transition-state theory, at kT/h over the highest in free energy of the top and the two sides, with no tunnelling, diffusion or count of equivalent paths. Where two fragments meet, a constant is per site, and is to be multiplied by both coverages. The adsorbate's atoms vibrate harmonically on a rigid slab, with imaginary modes and those under 50 cm⁻¹ raised to that, which understates the entropy of what is loosely bound. They leave out the layer's own vibrations and the entropy of its arrangements. The products apart have no energy here, so no rise to them is counted.", "°C": [200, 300, 400], "forward": {"rev-vdW-DF2_zero_point_change_to_the_top_eV": -0.08, "rev-vdW-DF2_prefactor_over_the_top_at_300_°C_per_s": "2.5e+11", "log10_rate_constant_per_s": {"rev-vdW-DF2": [-6.1, -3.0, -0.9], "r²SCAN+rVV10": [-6.2, -3.1, -0.9], "optB88-vdW": [-8.6, -5.1, -2.6], "RPBE": [-23.1, -17.1, -12.8], "range": [17.0, 14.1, 11.9], "range_without_RPBE": [2.5, 2.1, 1.7]}}, "from_the_gas": {"about": "Of an ideal gas that is trapped at every collision, and then either leaves or takes this step, on 15 sites a nm². It assumes a free way to where the path begins, which may be a ready hole in the layer, so the real chance may be orders of magnitude lower.", "collisions_per_site_and_s_at_10_Pa": [6900.0, 6300.0, 5800.0], "log10_chance_per_collision_if_the_way_in_is_free": {"rev-vdW-DF2": [-19.3, -16.6, -14.7], "r²SCAN+rVV10": [-19.4, -16.7, -14.7], "optB88-vdW": [-20.3, -17.4, -15.4], "RPBE": [-41.6, -35.1, -30.4], "range": [22.3, 18.5, 15.7], "range_without_RPBE": [1.0, 0.8, 0.7]}}}, "in_rev-vdW-DF2": {"apart": {"SiHCl3*": "it lies clear of the slab", "Cl*": "Cl to 1 Si"}, "along_the_path": {"before": {"eV_against_the_top_on_the_structures_mesh": -0.7, "parting_Si2–Cl4_Å": 2.13, "bonded": "Cl to 1 Si"}, "top": {"eV_against_the_top_on_the_structures_mesh": 0.0, "parting_Si2–Cl4_Å": 2.3, "bonded": "H to 1 Ir; Cl to 1 Si"}, "after": {"eV_against_the_top_on_the_structures_mesh": -1.33, "parting_Si2–Cl4_Å": 3.27, "bonded": "Si to 2 Ir and 1 Si; H to 1 Ir; Cl to 1 Si"}}, "at_the_top": {"bonds_to_the_slab_Å": {"H3–Ir(s)": [1.86], "Cl4–Si(s)": [2.3]}, "own_bonds_Å": {"Cl1–Si2": 2.04, "Si2–H3": 1.6, "Si2–Cl4": 2.3, "Si2–Cl5": 2.05}, "bader_charge_e": -0.15, "bader_charges_e": {"Cl1": -0.69, "Si2": 2.34, "H3": -0.44, "Cl4": -0.67, "Cl5": -0.7}, "work_function_eV": {"the_layer_alone": 5.96, "with_it": 5.76}, "wavenumbers_cm-1": "148i 46 69 82 105 134 154 184 222 283 445 571 591 718 1439", "to_the_nearest_spectators_Å": ["Cl5–Cl(l) 3.30", "Cl5–Cl(l) 3.32", "Cl4–Cl(l) 3.32"], "structure_Å": "Cl1 0.00 0.00 3.48; Si2 -0.86 -0.99 1.92; H3 0.35 -1.23 0.90; Cl4 -3.02 -0.21 2.08; Cl5 -1.43 -2.88 2.45; Ir(s) 1.14 -1.27 -0.78; Si(s) -2.85 -0.50 -0.19; Cl(l) 1.78 -3.55 2.10; Cl(l) -0.69 -6.08 2.02; Cl(l) -1.54 2.76 2.08"}}, "notes": ["The clean face's top is no saddle.", "In RPBE the reactant lies above the free molecule at this structure, so barriers and rates from that state mean little there."], "run_times": ["a search for a fragment's layers with the learned potential PET-MAD (120 atoms): 4,595 s on 16 vCPUs (AMD EPYC).", "anneals by molecular dynamics, and relaxations with a learned potential, and not DFT (108 atoms): 112 s on one shared H100.", "relaxations with a learned potential, and not DFT (108 atoms): 1 s on one shared H100.", "rev-vdW-DF2 relaxation of a slab in our DFT code, 5 runs (108 atoms): 96 to 174 s each on 16 vCPUs (AMD EPYC).", "rev-vdW-DF2 single point on a slab in our DFT code, with a search for lower electronic states, 4 runs (108 to 113 atoms): 77 to 425 s each on 16 vCPUs (AMD EPYC, Intel Xeon).", "a search for a fragment's poses with the learned potential PET-MAD (101 atoms): 462 s on 16 vCPUs (AMD EPYC).", "a search for a step's saddles with the learned potential PET-MAD, 2 runs (101 to 113 atoms): 2,416 to 4,822 s each on 16 vCPUs (AMD EPYC, Intel Xeon).", "a search for a fragment's poses among spectators with the learned potential PET-MAD (113 atoms): 261 s on 16 vCPUs (Intel Xeon).", "rev-vdW-DF2 search for a saddle and its ends in our DFT code, with the learned potential PET-MAD choosing the steps (113 atoms): 796 s on 16 vCPUs (Intel Xeon).", "r²SCAN+rVV10 single point on a slab in our DFT code, with a search for lower electronic states, 2 runs (108 to 113 atoms): 146 to 238 s each on 16 vCPUs (AMD EPYC, Intel Xeon).", "optB88-vdW single point on a slab in our DFT code, with a search for lower electronic states, 2 runs (108 to 113 atoms): 68 to 85 s each on 16 vCPUs (Intel Xeon).", "RPBE single point on a slab in our DFT code, with a search for lower electronic states, 2 runs (108 to 113 atoms): 28 to 34 s each on 16 vCPUs (AMD EPYC).", "rev-vdW-DF2 force constants of an adsorbate by finite differences in our DFT code (113 atoms): 533 s on 16 vCPUs (AMD EPYC)."]}